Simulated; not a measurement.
{"formula": "Na7Co2O6", "space_group": "Cc", "property": "magnetic ground state among collinear orders", "method": {"name": "r²SCAN+U (U = 2.3 eV on Co)", "program": "dft", "known_error": "On oxides and halides with a U in our tests, it told rightly whether a magnet has a net moment or is an antiferromagnet in 158 of 184, missed measured ordered moments by 0.3 μB on average, and gave an order to 10 of 11 that really have none. Its competing phases and elements may have used one too. Put on one zero, their energies agreed within 0.13 meV per atom in nine of ten, but about one magnetic run in fifty ended in another state."}, "notes": ["The moments are spins alone, and a site's is that within a sphere whose radius is about 0.4 of its atom's shortest bond.", "A label such as Co1 counts that element's sites, in the structure's order.", "In our tests on oxides, the gap in r²SCAN with a U missed measured ones by 0.5 eV on average, and was about as often too wide as too narrow.", "With a U, an order of the d orbitals can distort a crystal far more than it really does."], "caution": "Some of these results are doubtful; see the notes after them.", "values": {"magnetic_order": "ferrimagnetic", "kind_of_order_is_decided_in_this_method": true, "net_moment_μB_per_formula_unit": 1.0, "magnetisation_T": 0.055, "site_moments_μB": {"Co1": -2.38, "Co2": 2.71, "O3": -0.16, "O4": 0.28, "O2": -0.11, "O5": 0.3, "O1": -0.11, "O6": 0.33}, "list_of_orders_from_another_structure_or_filling": [{"order": "the ground state's order (spins opposed in all of the Co–Co pairs at 3.70 Å, all at 4.23 Å and none at 5.44 Å)", "energy_meV_per_magnetic_atom": -12.4}, {"order": "spins opposed in all of the Co–Co pairs at 3.70 Å, all at 4.23 Å and all at 5.44 Å", "energy_meV_per_magnetic_atom": -9.0}, {"order": "spins opposed in all of the Co–Co pairs at 3.70 Å, half at 4.23 Å and none at 5.44 Å", "energy_meV_per_magnetic_atom": -6.4}, {"order": "spins opposed in all of the Co–Co pairs at 3.70 Å, half at 4.23 Å and all at 5.44 Å", "energy_meV_per_magnetic_atom": -5.4}, {"order": "parallel spins", "energy_meV_per_magnetic_atom": 0}]}, "structure": {"cell": {"a": 14.459, "b": 5.753, "c": 10.585, "beta": 105.13}, "sites": [["Na", "4a", 0, 0.0324, 0], ["Na", "4a", 0.0499, 0.4597, 0.3904], ["Na", "4a", 0.1027, 0.0993, 0.7853], ["Na", "4a", 0.205, 0.1276, 0.5387], ["Na", "4a", 0.2639, 0.4316, 0.943], ["Na", "4a", 0.3257, 0.1394, 0.3439], ["Na", "4a", 0.4369, 0.0944, 0.0955], ["Co", "4a", 0.143, 0.3868, 0.1564], ["Co", "4a", 0.3893, 0.3858, 0.7317], ["O", "4a", 0.09, 0.3178, 0.6037], ["O", "4a", 0.1438, 0.234, 0.9979], ["O", "4a", 0.1732, 0.264, 0.3207], ["O", "4a", 0.3649, 0.2704, 0.5702], ["O", "4a", 0.3855, 0.2264, 0.8747], ["O", "4a", 0.4376, 0.3318, 0.2693]], "relaxed_in": "r²SCAN+U (U = 2.3 eV on Co)", "starting_structure": "a measured one from the Crystallography Open Database"}, "ground_state": {"method": "r²SCAN+U", "program": "dft", "energy_above_hull_meV_per_atom": 5}, "notes_on_the_results": {"notes": ["By their coarse meshes of k-points, the list's energies can be several meV off.", "The runs in the list of orders had another structure, spin state or filling of the orbitals than the ground state, so their energies don't measure the coupling of its spins.", "The crystal's relaxation began in space group C2/c with 30 atoms in the primitive cell, and didn't keep that symmetry.", "Spins are opposed in all of the Co1–Co2 pairs at 3.68 Å and in all at 4.25 Å.", "This is the lowest state found from 14 collinear starts. The list's distances and energies, per Co, are from rougher runs with fewer k-points, on the structure to which parallel spins first relaxed. With the two compared states relaxed and with the full k-points, this state lies 8.6 meV per Co below parallel spins. The list leaves out further states, from −4.8 up. In the list, the states at −6.4, −5.4 and 0 are metals.", "Parallel spins gain 133 meV per Co by a distortion that changes the crystal's symmetry, to which an opposed order led, and the comparison allows for that.", "The electrons with a U may settle in several states, and this is the lowest that a search found in this cell. The orbitals with a U have less symmetry than the starting structure, and the atoms were free to follow."]}}